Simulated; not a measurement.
{"formula": "Hf3ZrSi4", "space_group": "Pm", "property": "optical response and colour of a metal", "method": {"name": "r²SCAN", "program": "dft", "known_error": "In our tests on 21 metals, its reflectance near 633 nm missed the measured one by 4 percentage points in the median, but by 19 to 28 in copper, TiN and AuAl₂, and in an earlier test by 38 in VN."}, "notes": ["The spectrum is that of independent particles, without local fields or spin–orbit coupling. The free electrons' damping isn't calculated, but taken as 0.1 eV. The transitions between bands are smeared by 0.1 eV, and their lifetimes, which would smooth peaks and dips, are left out.", "A reflectance is a flat surface's at normal incidence, and the colour is that of its mirror reflection in daylight. They and ε are means over polarisations. The film is free-standing and has that mean ε, and the sunlight is AM1.5G. The sphere is far smaller than the wavelength, and a value for a range is a mean over photon energy.", "The lowest plasmon is taken as the first energy at which ε₁ rises through zero with an ε₂ under 2, or under 5 if that zero is sharp. The strongest peak of energy loss can lie far higher. Over 8 eV ε₁ often grazes zero, so the plasmon can be many eV wide, and another zero could have counted. Its energy hasn't been tested against measurement."], "structure": {"cell": {"a": 5.249, "b": 3.778, "c": 6.902, "beta": 90.12}, "sites": [["Hf", "1a", 0, 0, 0], ["Hf", "1a", 0.2487, 0, 0.4987], ["Hf", "1b", 0.4992, 0.5, 0.1485], ["Zr", "1b", 0.748, 0.5, 0.6481], ["Si", "1a", 0.5118, 0, 0.8684], ["Si", "1a", 0.7352, 0, 0.365], ["Si", "1b", 0.0135, 0.5, 0.28], ["Si", "1b", 0.2353, 0.5, 0.7816]], "relaxed_in": "r²SCAN", "starting_structure": "a calculated one from the Open Quantum Materials Database"}, "values": {"unscreened_plasma_energy_of_free_electrons_eV": 2.93, "polarisation_of_plasmon_and_onset": "none, as they are those of the mean ε", "lowest_plasmon_eV": 18.7, "interband_onset_eV": null, "reflectance_percent": {"450 nm": 43, "550 nm": 49, "633 nm": 53, "650 nm": 54}, "permittivity_at_633_nm": {"ε1": 0.6, "ε2": 20}, "interband_ε2": {"0.5 eV": 62, "0.75 eV": 49, "1 eV": 39, "1.25 eV": 32, "1.5 eV": 26, "2 eV": 19, "3 eV": 14, "5 eV": 13}, "colour_CIELAB": {"L*": 75, "a*": 2, "b*": 6, "C*": 6}, "sunlight_absorbed_by_an_opaque_piece_percent": 45, "daylight_through_a_10_nm_film_percent": 27, "width_of_hyperbolic_range_eV": 0.0, "absorption_of_a_small_sphere_in_water_um2_per_um3": {"400 to 700 nm": 14, "700 to 1350 nm": 4.8}, "mean_interband_ε2_from_800_to_2500_nm": 40}, "ground_state": {"method": "r²SCAN", "program": "dft", "energy_above_hull_meV_per_atom": 1, "magnetic_order": "none"}, "notes_on_the_results": {"notes": ["The mean ε₁ first rises through zero at 0.39 eV, but with an ε₂ of 77 that is too damped to count as a plasmon. The lowest zero that is sharp, or has little loss, is the plasmon at 18.70 eV.", "The mean ε₂ of the transitions between bands is already over 1 at 0.3 eV, the lowest energy that is looked at, so no onset is given. A clear window, in which it stays under 1 just above the plasmon, is looked for only where the plasmon lies under 5 eV.", "At 633 nm, by axis, ε is −0.27 + 19i along b, 0.84 + 19i at 5° from c and 1.2 + 21i nearly perpendicular to the bc plane.", "The absorption of a small sphere of it in water has no strong, clear peak between 0.5 and 5 eV, but rises to 40 μm² per μm³ by 5 eV. The sphere's plasmon needs ε₁ near −3.5 and a small ε₂.", "From 1.16 eV to 2.00 eV, ε₁ is negative for one polarisation and positive for another, and that is the widest of several such stretches. But to count as hyperbolic it has to be larger in size than ε₂ in both, and no such range is 0.05 eV wide. Within that stretch it comes nearest at 1.36 eV, where ε is −4.4 + 31i along b and 6.4 + 29i along c."]}, "run_times": {"this_property": ["r²SCAN single point with independent-particle optics (8 atoms, 420 k-points, 210-point k-mesh for the optics, 116 bands, k·p interpolation between the k-points): 2.3 min on 4 vCPUs (AMD EPYC)."]}}